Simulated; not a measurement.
{"formula": "Mn(HSO4)2", "space_group": "P2_1/c", "property": "magnetocrystalline anisotropy and orbital moments", "method": {"name": "r²SCAN with spin–orbit coupling, by second variation with a local stand-in for r²SCAN's exchange–correlation kernel in the spins' response", "program": "dft", "known_error": "On insulators with first-row d³ or high-spin d⁵ ions in our tests, it missed the measured anisotropy by up to 0.35 meV per magnetic atom."}, "notes": ["These values belong to the calculated collinear order, which may well not be the real one, and another order would have others.", "Spin–orbit coupling is added to the collinear state by second variation. In r²SCAN the spin moments within atomic spheres are Mn ±4.27 μB. This calculation leaves out the U, so its moments and gap differ from the ground state's. Without spin–orbit coupling, and on a rough k-mesh, the gap is about 4.2 eV.", "The finest k-mesh has 288 points, with 173 empty bands and a smearing of 0.05 eV.", "The anisotropy is for 0 K, and includes the dipolar energy.", "The remaining notes are on the crystal's structure and ground state.", "In our tests on oxides of divalent Mn or Ni, the gap in r²SCAN with a U was mostly too narrow, by up to 1.8 eV.", "r²SCAN+U can choose the wrong magnetic order, or give one to a crystal that really has none."], "caution": "Some of these results are doubtful; see the notes after them.", "values": {"anisotropy_constant_MJ_per_m3": 0.032, "anisotropy_energy_meV_per_magnetic_atom": 0.031, "easy_axis": "[1 0 0.11]", "hard_axis": "b", "direction_is_clear_of_the_known_error": false}, "structure": {"cell": {"a": 5.043, "b": 8.433, "c": 8.273, "beta": 116.54}, "sites": [["Mn", "2a", 0, 0, 0], ["H", "4e", 0.4341, 0.0166, 0.6514], ["S", "4e", 0.3367, 0.6788, 0.2751], ["O", "4e", 0.0841, 0.6254, 0.3008], ["O", "4e", 0.3055, 0.6549, 0.7171], ["O", "4e", 0.3342, 0.5871, 0.1104], ["O", "4e", 0.38, 0.1507, 0.0682]], "relaxed_in": "r²SCAN+U (U = 1.7 eV on Mn)", "starting_structure": "a calculated one from the Materials Project"}, "ground_state": {"method": "r²SCAN+U", "program": "dft", "energy_above_hull_meV_per_atom": 0, "magnetic_order": "antiferromagnetic"}, "notes_on_the_results": {"notes": ["In the calculated order, spins are parallel out to 5.04 Å, and opposed in all of the Mn–Mn pairs at 5.91 Å and in all at 6.46 Å. The real crystal's pattern can be another.", "The easiest direction comes out as [1 0 0.11]. Spins along [0.46 0 1] cost 0.0315 meV per magnetic atom more, and along b, the hardest, 0.0472. The barrier between the first two is K = 0.0320 MJ/m³. K is less than semilocal functionals usually miss by in an insulator, so which direction is easier isn't settled.", "In meV per magnetic atom, the energy along [0.46 0 1] less that along [1 0 0.11] is made of +0.0037 from spin–orbit coupling in second variation and +0.0278 from the dipolar fields of every atom's moment, an anion's too (without a sample's shape). Half the change in each element's spin–orbit energy is Mn +0.0031, H +0.0000, S +0.0010, O −0.0002. That splits what two elements cause together equally between them, and would add up to the first part if second order were exact.", "Orbital moments within atomic spheres are all under 0.002 μB."]}, "run_times": {"this_property": ["r²SCAN single point with force-theorem magnetic anisotropy, 2 runs (26 atoms, 36 k-points, spin-polarised): 44 s and 2.3 min (288-point k-mesh for the non-self-consistent bands) on 16 vCPUs (AMD EPYC).", "pymatgen, Ewald sums of magnetic dipoles: 1 s on 4 vCPUs (AMD EPYC).", "Together these used 48 vCPU-minutes."]}}